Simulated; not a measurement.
{"formula": "PoS2", "space_group": "C2/m", "property": "orbital make-up of the electronic states", "method": {"name": "r²SCAN+rVV10, with Löwdin's projections of the states", "program": "our DFT code", "known_error": "In our tests on 61 crystals, our DFT code and VASP agreed within 0.05 eV on a centre and 1 point on a share nine times in ten, but another choice of orbitals often changes a share by 10 to 60% of itself, and typically moves a centre by 0.1 eV, or by 0.3 for an early metal's d and 0.7 for a metal's p."}, "notes": ["Our DFT code projects the states on free atoms' orbitals, made orthogonal by Löwdin's method, and our own script averages over energy, so counts and shares are approximate.", "A shell's centre is the mean energy of the middle 80% of its filled states, over all its element's atoms, and its marks are the means around their 10% and 90% points. Its count includes its share of the bonds, so a formally empty shell has one too.", "Energies are from the valence-band top, and states are counted down to −17 eV. A shell may have gaps between its marks, so its centre is a mean and needn't be a level. Weight in a distant band can pull a mark far out, and the centre too.", "The shares of the highest filled and the lowest empty state are means over any states that are degenerate with them. Those within 0.3 eV can differ, since a flatter band nearby can outweigh that state.", "The rest of the states lies in shells that aren't named, such as most elements' outer s, or in no orbital, as between the atoms.", "These states are calculated without spin–orbit coupling, which would split Po 6p.", "The remaining notes are on the crystal's structure and ground state.", "Nearly all the compounds of Po from which the hull is built are copies of like elements' compounds, so a missing competing phase is likelier than usual.", "Without spin–orbit coupling, the gap in r²SCAN+rVV10 of a compound of Pb, Bi or Po can be far wider than the real one, as it is in PbTe and Bi₂Te₃.", "With spin–orbit coupling a gap in r²SCAN+rVV10 is usually too narrow, so it needn't be nearer the real one than the gap without."], "values": {"filled_shells": {"Po 6p": {"electrons_per_atom": 3.5, "centre_eV": -2.78, "lower_mark_eV": -7.7, "upper_mark_eV": -0.7}, "S 3p": {"electrons_per_atom": 4.3, "centre_eV": -3.73, "lower_mark_eV": -7.8, "upper_mark_eV": -0.9}}, "shares_within_0.3_eV_of_the_valence_band_top_percent": {"S 3p": 88, "Po 6p": 5, "the rest": 7}, "shares_within_0.3_eV_of_the_conduction_band_bottom_percent": {"Po 6p": 58, "S 3p": 27, "the rest": 15}, "shares_of_the_highest_filled_state_percent": {"S 3p": 88, "the rest": 12}, "shares_of_the_lowest_empty_state_percent": {"Po 6p": 60, "S 3p": 22, "the rest": 18}}, "structure": {"cell": {"a": 8.216, "b": 3.912, "c": 5.029, "beta": 91.37}, "sites": [["Po", "2a", 0, 0, 0], ["S", "4i", 0.4047, 0, 0.358]], "relaxed_in": "r²SCAN+rVV10", "starting_structure": "a guess, made by putting other elements into another crystal's structure, with its cell estimated from like compounds, by learned potentials and a fit to DFT's volumes"}, "ground_state": {"method": "r²SCAN+rVV10", "program": "our DFT code", "energy_above_hull_meV_per_atom": 11, "magnetic_order": "none"}, "notes_on_the_results": {"notes": ["The remaining notes are on the crystal's structure and ground state.", "The crystal's relaxation began in space group C2 with 3 atoms in the primitive cell, and ended within 0.03 Å of the higher symmetry of space group C2/m."]}, "run_times": {"this_property": ["Our DFT code, r²SCAN+rVV10 single point with density of states (3 atoms, 245 k-points, 2,816-point k-mesh for the density of states): 20 s on 16 vCPUs (Intel Xeon)."]}}